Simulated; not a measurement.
{"formula": "LaGaO3", "space_group": "Pnma", "property": "relaxed structure and ground state", "method": {"name": "rVV10", "program": "VASP 6.6.1", "in_general": "The crystal is relaxed with density functional theory in VASP, a plane-wave PAW code, using rVV10, a nonlocal van der Waals functional, with spin. DFT starts from a learned potential's guess (PET-MAD or PET-OMat) where that lies near the starting structure, and from the starting structure too where the guess goes far. A few collinear magnetic orders are tried wherever a moment survives, and the relaxation keeps the starting symmetry unless such an order lowers it. All this is at 0 K, for perfectly ordered crystals, without zero-point energy, spin–orbit coupling or a Hubbard U. VASP gives the energies, forces and stresses, and our own optimiser moves the atoms and the cell, with the stress corrected for the finite cutoff."}, "values": {"volume_Å3_per_atom": 12.43, "density_g_per_cm3": 6.85, "formation_energy_eV_per_atom": -2.845, "band_gap_eV": 3.09, "least_direct_gap_eV": 3.19, "magnetic_order": "none"}, "structure": {"cell": {"a": 5.606, "b": 7.921, "c": 5.6}, "sites": [["La", "4c", 0.0308, 0.25, 0.4933], ["Ga", "4a", 0, 0, 0], ["O", "4c", -0.0137, 0.25, 0.9242], ["O", "8d", 0.2168, 0.5407, 0.7174]], "relaxed_in": "rVV10", "starting_structure": "a measured one from the Crystallography Open Database", "before_relaxation": {"space_group": "Pnma", "cell": {"a": 5.49, "b": 7.771, "c": 5.523}, "sites": [["La", "4c", 0.0175, 0.25, 0.4964], ["Ga", "4a", 0, 0, 0], ["O", "4c", 0.005, 0.25, 0.9335], ["O", "8d", 0.219, 0.5371, 0.72]]}}, "measured": ["Measured at an unlisted temperature: a = 5.490 Å, b = 7.771 Å and c = 5.523 Å (Vasylechko et al., Materials Research Bulletin 35, 333, 2000; COD 1526869). The relaxed volume is 5.5% larger. In the measured cell, the relaxed fractional coordinates put every atom within 0.12 Å of its measured place."], "notes_on_the_results": {"notes": ["Relaxed LaGaO₃: space group Pnma, 20 atoms in the primitive cell, 12.43 Å³ per atom, 6.85 g/cm³", "Neighbours: La has 9 O at 2.43 to 3.09 Å [1 more O at 3.20 Å]. Ga has 6 O (2 at 2.02 and 4 at 2.03 Å) [GaO₆ octahedron]. O1 has 2 Ga at 2.03 Å (155° apart) and 3 La (1 at 2.43, 1 at 2.60 and 1 at 3.09 Å). O2 has 2 Ga at 2.02 and 2.03 Å (156° apart) and 3 La (1 at 2.46, 1 at 2.67 and 1 at 2.82 Å). The shortest La–Ga distance is 3.29 Å, La–La 3.91 Å and Ga–Ga 3.96 Å.", "Formation energy: −2.845 eV per atom, from double hcp La (space group P6_3/mmc), α-Ga (space group Cmce) and O₂ molecules.", "Magnetism: no moments survive from a start with parallel spins.", "Band gap (rVV10): 3.09 eV, indirect, from the zone-boundary point k = (0.5, 0, 0.5) to Γ. The least direct gap is 3.19 eV, at Γ. Here k is in the reciprocal axes of the conventional cell."]}, "run_times": {"this_calculation": ["VASP, rVV10 single point, 2 runs (20 atoms): 2.8 min (24 k-points, spin-polarised, light settings) and 3.4 min (90 k-points) on 32 vCPUs (AMD EPYC).", "The learned potential PET-OMat, finite-difference Hessian to precondition DFT's relaxation (20 atoms): 12 s on 4 vCPUs (Intel Xeon).", "VASP, rVV10 relaxation (20 atoms, 24 k-points, 6 steps): 10 min on 32 vCPUs (Intel Xeon).", "VASP, rVV10 single point with band energies (20 atoms, 36 k-points, bands at 85 k-points): 4.9 min on 32 vCPUs (Intel Xeon).", "Together these used 11 vCPU-hours."]}}